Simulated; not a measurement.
{"material": "amorphous SiO₂/largely crystalline HfO₂ with an oxide layer of 75% Ga and 25% Mo", "family": "dipole layers between amorphous silica and largely crystalline hafnia", "design": {"dopant": "Mo", "codopant": "Ga", "share": 75}, "added_cations_1e14_per_cm2": {"Ga": 5.44, "Mo": 1.81}, "method": "Learned potentials made this structure. NEP89 quenched the two films, and PET-MAD relaxed them, and then, with every mass set to 25 u, melted the middle of the stack at 5000 K, held it at 3200 K for 4.5 ps, cooled it to 1400 K in 9 ps and then to 100 K, and relaxed it. r²SCAN at 500 eV (PAW, Γ point, dipole correction) then relaxed it for up to 12 steps, towards 0.12 eV/Å. Atoms tagged 0 stayed where the potentials put them, and those tagged 2 moved as one body. The undoped stacks' and crystalline oxides' values were calculated beforehand in the DFT code, with the same PAW files. A threshold shift is the vacuum step of a blank, which is the same stack with a layer of HfO₂, less this stack's.", "check_against_measurements": "This method missed its check: for six elements, differences between mean shifts were 0.32 V off, where 0.25 was allowed and predicting no change gives 0.44. That supports a large change's direction, and not its size. The other quantities are unchecked. No measured shift was compared for Ga. No measured shift was compared for Mo.", "limits": "There is no silicon channel, gate metal or fixed charge, and the layer was put at the interface by hand. The potentials have no explicit long-range electrostatics. PET-MAD's energies favour large dipoles more than r²SCAN's do, so it probably exaggerates differences between layers. The slab's free faces can set its gap. The melt's height is fixed by an assumed volume for each oxide, which the added thickness mostly repeats.", "note": "This is one small glass. Its step scatters from glass to glass by 0.6 to 1.2 V, depending on the layer, so only the mean of many is a prediction. A state's shares are as the DFT code divides it among the atoms, and another division would give other shares.", "zero_of_the_shifts": "The blank only adds HfO₂ to HfO₂, which should shift nothing, yet its vacuum step lies 0.26 ± 0.05 V from that of the stack with no layer, for an unknown cause. So the zero of these shifts is unsure by about that much, and those from the blank were mostly more negative than the measured ones.", "threshold_shift_of_all_cells_V": {"mean": 0.204, "standard_error": 0.068, "cells": 126, "mean_from_the_stack_with_no_layer": 0.467}, "r2SCAN": {"vacuum_step_hafnia_less_silica_eV": -1.69, "slab_gap_eV": 2.63, "highest_filled_state_shares": {"Si": 0.02, "O": 0.96, "Hf": 0.01, "Ga": 0.01, "Mo": 0.0}, "lowest_empty_state_shares": {"Si": 0.01, "O": 0.38, "Hf": 0.01, "Ga": 0.03, "Mo": 0.57}, "threshold_shift_V": -0.285, "largest_force_left_eV_per_angstrom": 0.11, "dopants": {"Ga": {"effective_coordination_number": 4.18, "oxygen_bond_angstrom": 1.869, "share_of_its_oxygens_on_Si": 0.22, "share_of_its_oxygens_on_Hf": 0.61}, "Mo": {"effective_coordination_number": 3.74, "oxygen_bond_angstrom": 1.762, "share_of_its_oxygens_on_Si": 0.25, "share_of_its_oxygens_on_Hf": 0.0}}, "Si_O_Si_bridges": 44, "oxygens_on_one_Si": 8, "O_O_bonds": 0}, "structure_from_the_learned_potentials": {"cell_angstrom": [10.5, 10.5, 29.0], "elements": "Si Si O O O Si O Si Si O O Si O O Si O O O O O O Si O O Si Si Si Si O O O Si O O O O Si O Si O O O O O Si O O O Si O O Si O Si O O Si O O O Si O Si O O O O O Si O Si O O O O Hf O Hf O Hf O O Hf O Hf Hf O O Hf O O O Hf O Hf O Hf O O O Hf O Hf O Hf Hf O Hf O O O O O O O O O O O O Hf O O O O Hf Hf O O Hf O O O Hf Hf Hf O Hf O O Hf O O O O Ga O O O O O O Ga Mo O O Ga O O O Mo Ga O Ga O O Ga", "tags": "01101100010001111011011010111101100111011111110010010011101000001100010021211111222212222112121221111122111221211121212122121212122221222111221111111111111111111111111", "positions_angstrom": [[5.265, 9.789, 6.101], [7.601, 5.726, 9.167], [10.405, 7.942, 14.748], [4.364, 3.748, 6.505], [8.543, 4.94, 10.221], [1.05, 4.663, 12.517], [2.082, 4.79, 7.156], [4.171, 7.804, 8.114], [0.012, 1.104, 6.828], [2.369, 7.834, 13.741], [4.382, 6.175, 7.833], [0.307, 8.926, 5.836], [2.952, 1.602, 7.31], [3.942, 1.653, 11.857], [9.598, 8.765, 11.105], [6.248, 2.179, 13.192], [6.774, 6.41, 12.827], [5.263, 8.869, 7.478], [9.65, 2.301, 10.04], [9.57, 10.338, 10.778], [6.665, 4.502, 8.626], [4.151, 8.271, 11.243], [1.784, 2.926, 9.054], [0.81, 10.486, 5.939], [10.188, 1.256, 11.179], [8.231, 9.89, 6.073], [0.803, 7.624, 13.435], [6.889, 7.508, 11.603], [2.302, 4.824, 11.521], [3.24, 9.539, 11.726], [0.596, 0.721, 8.326], [5.209, 2.687, 12.086], [1.275, 3.658, 13.769], [3.448, 6.298, 5.465], [4.139, 8.991, 5.175], [10.209, 0.982, 15.124], [2.849, 0.571, 11.309], [6.155, 2.878, 10.781], [2.056, 1.378, 8.644], [0.497, 6.08, 13.012], [9.514, 8.069, 9.642], [5.111, 7.16, 15.134], [6.804, 6.78, 10.142], [7.451, 0.663, 14.965], [9.791, 3.935, 10.081], [4.636, 4.168, 12.48], [1.498, 8.148, 5.045], [10.365, 4.466, 8.632], [1.627, 4.283, 15.27], [6.758, 9.815, 5.414], [2.825, 8.132, 7.256], [5.61, 3.602, 9.449], [8.307, 6.558, 7.925], [2.994, 7.885, 5.648], [3.974, 8.157, 9.644], [2.93, 0.547, 9.684], [3.858, 5.115, 11.408], [8.932, 0.849, 6.464], [0.346, 8.473, 12.087], [9.318, 9.075, 5.147], [3.603, 5.219, 6.726], [0.397, 2.699, 6.717], [4.455, 2.186, 7.112], [5.073, 0.924, 6.275], [4.381, 4.565, 9.953], [10.476, 4.036, 11.52], [5.297, 2.321, 8.511], [10.45, 8.149, 7.254], [1.056, 3.74, 7.826], [4.017, 6.704, 11.716], [9.045, 8.014, 8.084], [8.076, 9.159, 7.506], [2.023, 5.645, 23.895], [3.676, 1.787, 18.114], [9.019, 5.645, 23.892], [8.948, 8.465, 18.733], [1.944, 3.099, 16.353], [0.277, 0.472, 19.844], [0.203, 4.152, 18.385], [7.36, 5.686, 19.794], [9.012, 2.836, 23.951], [2.018, 0.395, 23.901], [0.27, 1.687, 23.529], [0.274, 0.433, 21.946], [0.176, 5.748, 19.682], [9.026, 9.524, 22.432], [9.024, 0.396, 23.903], [0.269, 3.159, 22.143], [3.771, 6.935, 23.528], [8.963, 4.401, 20.228], [2.565, 7.555, 16.701], [5.521, 8.085, 23.955], [2.213, 8.432, 18.33], [5.517, 0.394, 23.888], [3.786, 0.416, 16.476], [7.279, 0.428, 21.945], [2.022, 4.272, 22.424], [5.334, 9.737, 20.337], [1.918, 10.3, 16.561], [9.256, 9.63, 20.375], [3.67, 5.666, 19.805], [7.365, 9.961, 18.794], [9.016, 4.27, 22.426], [7.257, 5.681, 21.945], [5.611, 8.788, 18.578], [3.697, 0.643, 19.873], [10.48, 1.53, 18.007], [5.514, 4.275, 22.428], [2.023, 2.837, 23.952], [5.684, 1.784, 19.654], [2.021, 8.087, 23.953], [4.222, 0.22, 14.586], [8.895, 1.706, 20.03], [4.259, 7.344, 18.952], [7.276, 8.405, 22.143], [8.731, 3.268, 14.876], [5.516, 5.643, 23.906], [5.528, 4.911, 20.311], [3.759, 0.426, 21.94], [3.864, 4.29, 18.31], [5.522, 9.516, 22.424], [5.514, 2.835, 23.952], [0.376, 9.401, 18.461], [3.772, 8.402, 22.135], [7.066, 7.346, 18.612], [3.766, 1.686, 23.521], [2.061, 3.176, 18.351], [3.768, 3.149, 22.127], [7.228, 4.264, 18.312], [7.27, 6.934, 23.529], [0.274, 8.405, 22.133], [0.276, 5.682, 21.94], [7.264, 3.155, 22.133], [8.982, 3.01, 18.539], [0.274, 6.939, 23.523], [2.023, 9.523, 22.426], [3.775, 5.678, 21.944], [5.58, 2.948, 17.963], [2.096, 9.783, 20.294], [5.688, 8.598, 11.669], [7.267, 1.689, 23.524], [9.026, 8.085, 23.955], [2.947, 5.182, 15.047], [1.284, 1.082, 11.553], [8.254, 8.303, 11.877], [9.969, 6.657, 15.967], [3.754, 9.786, 18.312], [5.187, 2.104, 16.201], [9.362, 1.686, 12.544], [10.031, 6.913, 17.813], [8.977, 9.638, 16.844], [7.518, 1.91, 17.543], [3.18, 6.963, 15.114], [6.552, 6.205, 14.672], [5.712, 9.885, 16.83], [1.823, 6.899, 19.582], [5.664, 1.268, 14.591], [8.037, 6.63, 15.557], [1.918, 1.779, 19.883], [0.33, 5.103, 15.761], [8.866, 1.704, 14.288], [0.132, 0.056, 16.759], [9.066, 6.927, 20.129], [7.238, 0.805, 20.087], [1.995, 4.469, 20.219], [6.214, 4.608, 15.066], [7.433, 0.16, 16.888]]}, "structure_after_r2SCAN": {"cell_angstrom": [10.5, 10.5, 29.0], "elements": "Si Si O O O Si O Si Si O O Si O O Si O O O O O O Si O O Si Si Si Si O O O Si O O O O Si O Si O O O O O Si O O O Si O O Si O Si O O Si O O O Si O Si O O O O O Si O Si O O O O Hf O Hf O Hf O O Hf O Hf Hf O O Hf O O O Hf O Hf O Hf O O O Hf O Hf O Hf Hf O Hf O O O O O O O O O O O O Hf O O O O Hf Hf O O Hf O O O Hf Hf Hf O Hf O O Hf O O O O Ga O O O O O O Ga Mo O O Ga O O O Mo Ga O Ga O O Ga", "tags": "01101100010001111011011010111101100111011111110010010011101000001100010021211111222212222112121221111122111221211121212122121212122221222111221111111111111111111111111", "positions_angstrom": [[5.265, 9.789, 6.101], [7.599, 5.729, 9.168], [10.274, 7.892, 14.772], [4.364, 3.748, 6.505], [8.543, 4.942, 10.22], [1.01, 4.624, 12.562], [2.082, 4.79, 7.156], [4.171, 7.804, 8.114], [0.012, 1.104, 6.828], [2.267, 7.789, 13.819], [4.382, 6.175, 7.833], [0.307, 8.926, 5.836], [2.952, 1.602, 7.31], [3.92, 1.656, 11.87], [9.567, 8.756, 11.112], [6.187, 2.141, 13.237], [6.709, 6.438, 12.853], [5.263, 8.869, 7.478], [9.632, 2.292, 10.066], [9.569, 10.328, 10.793], [6.665, 4.502, 8.626], [4.101, 8.265, 11.24], [1.787, 2.927, 9.052], [0.81, 10.486, 5.939], [10.148, 1.252, 11.226], [8.231, 9.89, 6.073], [0.707, 7.585, 13.479], [6.846, 7.51, 11.608], [2.296, 4.752, 11.608], [3.19, 9.53, 11.737], [0.596, 0.721, 8.326], [5.195, 2.681, 12.088], [1.18, 3.637, 13.834], [3.448, 6.298, 5.465], [4.139, 8.991, 5.175], [9.85, 1.051, 15.244], [2.813, 0.573, 11.336], [6.154, 2.866, 10.794], [2.056, 1.378, 8.644], [0.442, 6.041, 13.037], [9.504, 8.064, 9.647], [4.972, 7.141, 15.169], [6.788, 6.768, 10.153], [7.186, 0.696, 15.058], [9.783, 3.926, 10.081], [4.655, 4.173, 12.487], [1.498, 8.148, 5.045], [10.365, 4.466, 8.632], [1.48, 4.247, 15.35], [6.758, 9.815, 5.414], [2.825, 8.132, 7.256], [5.611, 3.598, 9.456], [8.307, 6.558, 7.925], [2.994, 7.885, 5.648], [3.956, 8.166, 9.638], [2.904, 0.561, 9.712], [3.832, 5.094, 11.423], [8.932, 0.849, 6.464], [0.284, 8.432, 12.123], [9.318, 9.075, 5.147], [3.603, 5.219, 6.726], [0.397, 2.699, 6.717], [4.455, 2.186, 7.112], [5.073, 0.924, 6.275], [4.365, 4.543, 9.966], [10.461, 4.016, 11.526], [5.297, 2.321, 8.511], [10.45, 8.149, 7.254], [1.056, 3.74, 7.826], [3.94, 6.694, 11.696], [9.045, 8.014, 8.084], [8.076, 9.159, 7.506], [1.745, 5.591, 23.977], [3.432, 1.76, 18.213], [8.74, 5.591, 23.973], [8.679, 8.414, 18.795], [1.731, 3.046, 16.435], [0.011, 0.411, 19.921], [-0.076, 4.103, 18.461], [7.078, 5.645, 19.874], [8.734, 2.782, 24.033], [1.739, 0.34, 23.983], [-0.008, 1.632, 23.611], [-0.004, 0.379, 22.027], [-0.094, 5.692, 19.75], [8.747, 9.47, 22.513], [8.745, 0.342, 23.984], [-0.009, 3.105, 22.224], [3.493, 6.881, 23.609], [8.684, 4.356, 20.313], [2.391, 7.555, 16.77], [5.242, 8.031, 24.036], [1.952, 8.381, 18.411], [5.238, 0.34, 23.969], [3.507, 0.442, 16.529], [7.0, 0.374, 22.027], [1.743, 4.218, 22.506], [5.065, 9.681, 20.411], [1.639, 10.322, 16.599], [8.985, 9.569, 20.444], [3.392, 5.627, 19.89], [7.095, 9.912, 18.859], [8.738, 4.216, 22.507], [6.978, 5.627, 22.027], [5.328, 8.762, 18.637], [3.424, 0.587, 19.952], [10.198, 1.488, 18.103], [5.236, 4.221, 22.51], [1.745, 2.783, 24.034], [5.416, 1.734, 19.759], [1.743, 8.033, 24.035], [3.971, 0.333, 14.638], [8.615, 1.654, 20.13], [3.98, 7.324, 19.074], [6.997, 8.351, 22.224], [8.474, 3.33, 14.767], [5.238, 5.589, 23.988], [5.252, 4.849, 20.391], [3.48, 0.372, 22.022], [3.58, 4.267, 18.396], [5.243, 9.462, 22.506], [5.235, 2.781, 24.034], [0.116, 9.37, 18.524], [3.494, 8.347, 22.216], [6.785, 7.309, 18.693], [3.488, 1.632, 23.603], [1.792, 3.132, 18.436], [3.49, 3.095, 22.208], [6.957, 4.232, 18.404], [6.992, 6.88, 23.611], [-0.004, 8.351, 22.214], [-0.003, 5.628, 22.022], [6.985, 3.101, 22.214], [8.703, 2.956, 18.641], [-0.005, 6.885, 23.605], [1.744, 9.469, 22.508], [3.497, 5.624, 22.025], [5.306, 2.932, 18.072], [1.822, 9.72, 20.377], [5.635, 8.584, 11.672], [6.988, 1.634, 23.605], [8.748, 8.031, 24.036], [2.821, 5.133, 15.196], [1.252, 1.089, 11.601], [8.204, 8.317, 11.866], [9.814, 6.634, 16.012], [3.468, 9.762, 18.377], [4.923, 2.16, 16.281], [9.28, 1.632, 12.586], [9.813, 6.887, 17.867], [8.712, 9.609, 16.905], [7.239, 1.87, 17.651], [3.042, 6.917, 15.208], [6.418, 6.2, 14.684], [5.43, 9.894, 16.906], [1.554, 6.833, 19.646], [5.428, 1.362, 14.669], [7.883, 6.608, 15.608], [1.647, 1.72, 19.956], [0.182, 5.081, 15.818], [8.579, 1.733, 14.272], [-0.144, 0.045, 16.816], [8.8, 6.876, 20.181], [6.965, 0.742, 20.164], [1.72, 4.415, 20.301], [6.063, 4.595, 15.022], [7.169, 0.139, 16.936]]}, "run_times": ["melt and quench of 2 cells with the learned potential PET-MAD, 64 runs (167 atoms): 2,276 to 6,122 s each on 4 vCPUs (AMD EPYC, Intel Xeon).", "r²SCAN relaxation, 128 runs (167 atoms): 87 to 890 s each on 16 vCPUs (AMD EPYC, Intel Xeon).", "HSE06 single point, 4 runs (167 atoms): 673 to 1,024 s each on 16 vCPUs (AMD EPYC, Intel Xeon)."]}